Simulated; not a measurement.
{"formula": "Cu6TiGeSe8", "space_group": "F-43m", "property": "electric field gradients and quadrupole couplings", "method": {"name": "r²SCAN", "program": "dft", "known_error": "In our tests on 74 crystals, 83 quadrupole couplings of various elements lay typically 10% from the measured ones, and within 25% four times in five, though small ones can be far off."}, "notes": ["The gradients are for atoms at rest. Vzz is the tensor's principal value of largest size. A coupling is the size of eQVzz/h, for the isotope's tabulated quadrupole moment Q (Stone, IAEA, INDC(NDS)-0833, 2021). A site's number counts its element's sites in the structure's order."], "caution": "Some of these results are doubtful; see the notes after them.", "structure": {"cell": {"a": 11.082}, "sites": [["Cu", "24f", 0.2499, 0, 0], ["Ti", "4c", 0.25, 0.25, 0.25], ["Ge", "4d", 0.75, 0.75, 0.75], ["Se", "16e", 0.1242, 0.1242, 0.1242], ["Se", "16e", 0.6237, 0.6237, 0.6237]], "relaxed_in": "r²SCAN", "starting_structure": "a calculated one, made by putting other elements into a structure from the Materials Project or the Crystallography Open Database and relaxing it with the learned potential PET-OMat"}, "values": {"sites": {"Cu": {"Vzz_1e21_V_per_m2": -1.0, "asymmetry": 0.07, "Vzz_axis": "along ⟨110⟩", "isotope": "63Cu", "quadrupole_coupling_size_MHz": 5.35, "highest_NQR_line_MHz": 2.68}, "Ti": {"Vzz_1e21_V_per_m2": 0.0}, "Ge": {"Vzz_1e21_V_per_m2": 0.0}, "Se1": {"Vzz_1e21_V_per_m2": -6.17, "asymmetry": 0.0}, "Se2": {"Vzz_1e21_V_per_m2": 28.5, "asymmetry": 0.0}}}, "ground_state": {"method": "r²SCAN", "program": "dft", "energy_above_hull_meV_per_atom": 49, "magnetic_order": "none", "kind_of_order_is_decided_in_this_method": false}, "notes_on_the_results": {"notes": ["Among the atoms of Cu, Vzz lies along 6 different directions.", "By Löwdin's projections, Cu's d orbitals hold 9.72 electrons, and dxy + dx²−y² − (dxz + dyz)/2 − dz² is −0.01, with z along the axis of Vzz. These counts move charge from anions to cations, so they compare only between sites with like neighbours, and to about 0.03 electron. A positive imbalance makes Vzz more positive, but uneven p orbitals, which aren't counted, often outweigh it.", "At Se1 and Se2, a coarser mesh of k-points may change the gradient by up to a quarter, or by 0.04 × 10²¹ V/m² where it is small.", "The remaining notes are on the crystal's structure and ground state.", "The magnetic order is undecided, since the lowest states are too close to rank with confidence."]}, "run_times": {"this_property": ["r²SCAN single point with electric field gradients, 2 runs (16 atoms): 38 s (7×7×7 k-mesh) and 51 s (8×8×8 k-mesh) on 4 vCPUs (AMD EPYC).", "r²SCAN single point (16 atoms, 9×9×9 k-mesh): 60 s on 16 vCPUs (Intel Xeon).", "Together these used 22 vCPU-minutes."]}}